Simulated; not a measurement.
{"formula": "IrPtGa2", "space_group": "P4/mmm", "property": "electric field gradients and quadrupole couplings", "method": {"name": "r²SCAN", "program": "dft", "known_error": "These runs use's own PAW data, which differ from the ground state's."}, "notes": ["The gradients are for atoms at rest. Vzz is the tensor's principal value of largest size. A coupling is the size of eQVzz/h, for the isotope's tabulated quadrupole moment Q (Stone, IAEA, INDC(NDS)-0833, 2021).", "Spin–orbit coupling is left out, which can move the gradients at and beside Ir and Pt. In our tests it moved some heavy elements' by next to nothing, and Bi's in Bi₂Se₃ by over half.", "We haven't compared a gradient at Pt with measurement, so the known error doesn't cover it."], "caution": "Some of these results are doubtful; see the notes after them.", "structure": {"cell": {"a": 4.036, "c": 3.515}, "sites": [["Ir", "1a", 0, 0, 0], ["Pt", "1c", 0.5, 0.5, 0], ["Ga", "2e", 0, 0.5, 0.5]], "relaxed_in": "r²SCAN", "starting_structure": "a calculated one from the Alexandria database"}, "values": {"sites": {"Ir": {"Vzz_1e21_V_per_m2": 11.6, "asymmetry": 0.0, "Vzz_axis": "along c", "isotope": "191Ir", "quadrupole_coupling_size_MHz": 229, "highest_NQR_line_MHz": 115}, "Pt": {"Vzz_1e21_V_per_m2": 16.3, "asymmetry": 0.0}, "Ga": {"Vzz_1e21_V_per_m2": -3.69, "asymmetry": 0.91, "isotope": "69Ga", "quadrupole_coupling_size_MHz": 15.3, "highest_NQR_line_MHz": 8.62}}}, "ground_state": {"method": "r²SCAN", "program": "dft", "energy_above_hull_meV_per_atom": 103, "magnetic_order": "none"}, "notes_on_the_results": {"notes": ["By Löwdin's projections in the DFT code, Ir's d orbitals hold 8.16 electrons, and dxy + dx²−y² − (dxz + dyz)/2 − dz² is −0.08, with z along the axis of Vzz. These counts move charge from anions to cations, so they compare only between sites with like neighbours, and to about 0.03 electron. A positive imbalance makes Vzz more positive, but uneven p orbitals, which aren't counted, often outweigh it.", "The gradient at Pt is what is left of large parts that cancel.", "The gradient at Ir is less sure than the known error says.", "At Pt and Ga, a coarser mesh of k-points may change the gradient by up to a quarter, or by 0.04 × 10²¹ V/m² where it is small.", "Where the asymmetry is near 1, Vzz's sign and axis say little."]}, "run_times": {"this_property": ["r²SCAN single point with electric field gradients (4 atoms, 17,248 k-points): 1.7 min on 4 vCPUs (Intel Xeon).", "r²SCAN single point with electric field gradients on a coarser k-mesh as a check (4 atoms, 6,400 k-points): 29 s on 4 vCPUs (Intel Xeon).", "r²SCAN single point (4 atoms, 3,718 k-points): 16 s on 4 vCPUs (AMD EPYC).", "Together these used 9.8 vCPU-minutes."]}}